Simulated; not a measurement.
{"film": "amorphous InGaZnO₄ (cooled at 270 K/ps)", "defect": "one added O", "series": "Added O atoms in amorphous InGaZnO₄ (cooled at 270 K/ps), from site to site", "method": "Plane-wave PAW DFT in our DFT code, at the one k-point (¼, ¼, ¼) and at the film's own fixed lattice. r²SCAN found the structures, with the middle of a smooth cutoff at 330 eV in the searches and then at 540 eV. HSE06, DD-PBE0 and HISS are single points at those structures, at 510 eV. DD-PBE0 has 1/ε∞ = 0.279 of exact exchange, by the film's calculated ε∞, and HISS is a double range-separated hybrid. An even number of electrons was relaxed without spin, and then tested for a lower magnetic state in r²SCAN, but in the hybrids only at a peroxide's saddles with a narrow gap. \"HSE06, relaxed\" is no single point, but has each structure converged again in HSE06. At each charge DFT relaxed starting structures about the site. Where a first round of those gave a form of the wanted sort, with an even number of electrons, a learned potential proposed more. The lowest form of that sort was taken, which needn't be the lowest in the cell. Where hops were searched, it then settled, step by step, into any lower minimum that it reaches with its charge kept, either over less than 0.2 eV or, if that minimum is no hop away, by a way no higher than its lowest hop. The film wasn't annealed about it. At −2 the added O is an oxide ion like the rest, and is taken to be the one that is left over when all O are matched to the perfect film's sites by the least movement. At 0 two O are bonded, as a peroxide. The first starts lay within about 3.5 Å of the chosen O, and were followed wherever they relaxed to. The charge −1, which has one hole within 4.2 Å of the added O, was searched from their forms. A single hole counts as trapped if two atoms have at least 0.45 of its spin in r²SCAN, by Hirshfeld's moments. r²SCAN tends to spread a hole, and to distort the film too little about it. It may find none where a hybrid would, and the hybrids' single points may bind one too weakly. That, or a missed form, would make the correlation energy U too low. So a hole was also relaxed in HSE06 directly, with the metals pushed back from one O near the defect, and the spin set there. It began from r²SCAN's lowest minimum, or from the form with no hole, and r²SCAN's starts may include its result. In \"HSE06, relaxed\", levels and comparisons between sites take the lower of the two forms, unless that hole went over 4.2 Å away. Where it's over 0.1 eV the lower, those comparisons leave out the other methods' values that involve this charge, as a film's means always do. They leave out those values in every method where HSE06's hole didn't stay at the defect, and r²SCAN's lies over 0.2 eV above one that spread or went elsewhere. A formation energy has the Fermi level at the same method's conduction edge, counts O from ½O₂ at rest, and has Kumagai and Oba's correction for a charge's images. A level (q/q′) is the Fermi level at which those charges' lowest forms tie. Unless they say otherwise, levels are counted from the same method's conduction edge in the perfect cell, with its atoms at rest, so a positive one is in the band. The valence edge is that cell's highest filled level, and a level under it means that the holes would rather be in the band. Two charges' forms may lie at different places, and what is calculated from both then includes the energy of that move. The edges are from a 2×2×2 mesh through Γ. Electrons that spread over more than a quarter of the atoms are the band's, and give no value. Atoms' charges and spins, lengths and harmonic wavenumbers are r²SCAN's, the last with all but the defect's own atoms held. A free energy adds the ideal gases, those atoms' modes and an O₂'s spin states, less the chosen O's three modes for each O of the film that those atoms include or replace, and no other change in the film's vibrations or edges. To see whether the glass itself had relaxed, each of r²SCAN's forms was undone and relaxed, which can miss a gain. A form one hop away wasn't, and may include one. It's the end of a hop that was recorded, and others may end lower. In, Ga and Zn count as bonded to O, F or N within 2.65, 2.35 and 2.5 Å, and to Cl within 0.35 more. Two anions are bonded within 2.1 Å, or 2.3 with Cl. A metal's count of O leaves out an added O₂. Its bond to O is broken or made if it passes that length by 0.15 Å on both sides. Coordinates are in Å from the middle of the defect's anions, or from the O that has most of a lone hole, as are a form's distances to the chosen site and to other forms. The film's change leaves out any atom that is added or taken out, with its bonds.", "film's_making": "The film is modelled by 8 cubic, periodic and stoichiometric cells of 168 atoms, with no surface and no hydrogen of their own. A learned potential cooled each from a melt, at 270 K/ps from 1,900 to 700 K, at no pressure. r²SCAN relaxed the cells to zero pressure, though a cube keeps a shear stress of about 1 GPa, and aged them: it put a vacancy (neutral, and +2) or a proton at each O, or a hydride beside each metal atom, relaxed, undid that and relaxed again, and kept any form that was over 0.04 eV lower with no O–O or metal–metal bond. A wider search can still find lower ones. A sputtered or ALD film isn't made so, and its structure may differ.", "known_errors": "At 30 sites of ten such defects in three compositions, r²SCAN's search was repeated with up to twice the starts and other random shakes. Of their 55 forms, 51 kept their energy within 0.05 eV. The other four differed by 0.3 to 0.5 eV (20 to 35% of r²SCAN's mean gap), two each way, so a search can miss a lower form. In cells four times as large, relaxed again in r²SCAN at the lower cutoff and with no new search, 55 formation energies moved by 0.13 eV, and 39 levels by 0.12 (root mean squares; both about 9% of that gap). Those of charged added O, of two holes and of two trapped electrons moved by up to 0.5. At the same structures, 16 r²SCAN levels differed in VASP by 0.04 eV, and 47 formation energies by 0.08 (root mean squares; 3 and 6% of that gap). From each method's conduction edge, 27 two-electron levels of added O, and of N, F or Cl in an O's place, lay on average 0.60 eV higher in r²SCAN than in the RPA with G₀W₀'s edge, and 0.42 higher in HSE06 (20 and 14% of G₀W₀'s gap). DD-PBE0's and HISS's differed from the RPA's by 2 and 4% of it (root mean squares).", "lab_check": "No energy or level of this defect in an amorphous film was compared with a measurement, so those and their trends with composition are unchecked. We found no sound measured energy of a peroxide of In, Ga or Zn. In crystals, the enthalpies of making Li₂O₂, SrO₂ and BaO₂ from their metals' oxides and O₂ were compared with measured ones, at 298 K and with r²SCAN's harmonic modes. HSE06's were too high by 0.29 eV for each added O (a root mean square; 49% of their size), which misses our bar of 0.2 eV, DD-PBE0's by 49%, HISS's by 41% and r²SCAN's by 27%. HSE06's changes between metals were off by 17% of the measured changes, within our bar of 50%. HSE06's gap of amorphous InGaZnO₄ is 21% under measured ones, and DD-PBE0's and HISS's are 8 to 9% over.", "cell": {"atoms": "In24 Ga24 Zn24 O96", "side_Å": 12.9, "film's_density_g/cm³": 5.75}, "site": "cell 7, site 73, an O that was chosen at random, apart from its cell's others", "cell's_gap_eV": {"r²SCAN": 1.48, "HSE06": 2.6, "DD-PBE0": 3.58, "HISS": 3.5, "HSE06, relaxed": 2.66}, "calculated_static_permittivity_in_the_correction": 12.3, "charges": [{"charge": "0", "starting_structures": "45", "it_is": "a peroxide ion", "bonds": ["O–O at 1.515 Å"], "its_anions": [{"atom": "O", "its_metals_(and_how_many_O_each_has)": "Ga at 2.10 Å (5 O), In at 2.19 Å (5 O), Ga at 2.28 Å (5 O)", "Bader_charge_e": -0.74}, {"atom": "O", "its_metals_(and_how_many_O_each_has)": "In at 2.22 Å (6 O), In at 2.24 Å (5 O)", "Bader_charge_e": -0.72}], "from_the_chosen_site_Å": 3.17, "film's_change": {"furthest_move": "O by 0.80 Å", "move_over_0.5_Å": "2 O", "bonds_broken": "2 In–O", "bonds_made": "1 Zn–O"}, "atoms_within_3.5_Å_xyz": "O 0.19 -0.64 -0.35; O -0.19 0.64 0.35; In -0.92 -1.15 1.47; Ga 0.00 -0.61 -2.44; In -1.68 1.90 -0.72; Ga 2.43 -0.86 -0.72; O 1.78 -0.05 -2.31; O 2.61 -0.80 1.12; O -1.33 0.69 -2.63; Ga 1.01 2.85 0.34; O 0.41 2.75 -1.54; O -1.28 -1.99 -2.17; O 2.61 1.87 -0.19; O -1.27 0.19 3.00; O -2.63 -1.92 0.76; O -0.87 3.14 0.77; O 0.44 -2.44 2.39; O 1.90 -2.67 -1.13", "its_own_atoms'_wavenumbers_cm⁻¹": [831, 439, 386, 332, 276, 214], "formation_energy_eV": {"r²SCAN": 0.82, "HSE06": 1.01, "DD-PBE0": 0.99, "HISS": 0.92, "HSE06, relaxed": 0.99}, "to_add_for_a_free_energy_eV": {"against": "0.2 bar of O₂"}}, {"charge": "−1", "starting_structures": "9", "its_anions": [{"atom": "O", "its_metals_(and_how_many_O_each_has)": "Ga at 1.97 Å (5 O), In at 2.15 Å (6 O), In at 2.16 Å (6 O), In at 2.36 Å (6 O)", "Bader_charge_e": -1.31}], "atoms_with_at_least_0.1_of_the_hole's_spin": [{"atom": "O", "its_metals_(and_how_many_O_each_has)": "Zn at 2.00 Å (4 O), In at 2.19 Å (6 O), In at 2.21 Å (6 O)", "Bader_charge_e": -0.92, "spin": 0.61, "is_the_defect's_own_atom": false}, {"atom": "O", "its_metals_(and_how_many_O_each_has)": "Ga at 2.00 Å (5 O), In at 2.08 Å (6 O), In at 2.11 Å (6 O)", "Bader_charge_e": -1.2, "spin": 0.2, "from_the_first_Å": 2.63, "is_the_defect's_own_atom": false}], "from_the_chosen_site_Å": 3.27, "film's_change": {"furthest_move": "Zn by 1.12 Å", "move_over_0.5_Å": "6 Zn, 9 O and 3 In", "bonds_broken": "5 In–O, 1 Ga–O and 5 Zn–O", "bonds_made": "5 In–O, 1 Ga–O and 8 Zn–O"}, "atoms_within_3.5_Å_xyz": "O 0.00 0.00 0.00; Ga 1.30 -1.07 -1.03; In -1.73 0.07 -1.28; In -0.15 2.06 0.65; In 0.35 -1.09 2.06; O -0.30 -1.94 -1.74; O 1.96 -1.69 0.64; O 0.73 1.05 2.38; O -2.26 1.68 0.09; O -0.51 0.74 -2.84; Ga -1.22 -2.81 -0.38; O 2.15 2.27 0.24; O -2.66 -1.64 -0.34; O 2.44 0.26 -1.98; O -0.35 2.96 -1.21; O -0.40 -2.99 1.24", "formation_energy_eV": {"r²SCAN": -0.29, "HSE06": 0.06, "DD-PBE0": -0.35, "HISS": -0.34, "HSE06, relaxed": -0.02}, "of_which_the_images'_correction_in_r²SCAN_eV": 0.11, "the_hole_as_it_relaxed_in_HSE06_directly,_with_that_method's_lengths_and_spins": {"its_anions": [{"atom": "O", "its_metals_(and_how_many_O_each_has)": "Ga at 1.98 Å (5 O), In at 2.14 Å (6 O), In at 2.15 Å (6 O), In at 2.37 Å (6 O)"}], "atoms_with_at_least_0.1_of_the_hole's_spin": [{"atom": "O", "its_metals_(and_how_many_O_each_has)": "Zn at 2.08 Å (4 O), In at 2.23 Å (6 O), In at 2.27 Å (6 O)", "spin": 0.85, "is_the_defect's_own_atom": false}], "from_the_chosen_site_Å": 3.26, "from_the_other_charges'_forms_Å": {"0": 3.3, "−2": 0.1}, "film's_change": {"furthest_move": "Zn by 1.12 Å", "move_over_0.5_Å": "6 Zn, 10 O and 3 In", "bonds_broken": "5 In–O, 1 Ga–O and 5 Zn–O", "bonds_made": "5 In–O, 1 Ga–O and 8 Zn–O"}, "formation_energy_eV": {"HSE06, relaxed": -0.02}}}, {"charge": "−2", "starting_structures": "48", "it_is": "an oxide ion", "its_anions": [{"atom": "O", "its_metals_(and_how_many_O_each_has)": "Ga at 1.93 Å (5 O), In at 2.19 Å (6 O), In at 2.20 Å (6 O), In at 2.32 Å (6 O)", "Bader_charge_e": -1.32}], "from_the_chosen_site_Å": 3.27, "film's_change": {"furthest_move": "Zn by 1.13 Å", "move_over_0.5_Å": "6 Zn, 9 O and 1 In", "bonds_broken": "5 In–O, 1 Ga–O and 5 Zn–O", "bonds_made": "4 In–O, 1 Ga–O and 8 Zn–O"}, "atoms_within_3.5_Å_xyz": "O 0.00 0.00 0.00; Ga 1.26 -1.06 -1.01; In -1.82 0.11 -1.21; In -0.33 2.08 0.63; In 0.30 -1.05 2.05; O -0.32 -1.95 -1.73; O 1.94 -1.69 0.66; O 0.64 1.10 2.36; O -2.31 1.54 0.19; O -0.60 0.79 -2.80; Ga -1.25 -2.80 -0.37; O 2.41 0.28 -1.97; O -2.72 -1.66 -0.34; O 2.20 2.33 0.25; O -0.44 -2.96 1.26; O -0.20 3.08 -1.19; Ga 2.37 1.57 1.96", "its_own_atoms'_wavenumbers_cm⁻¹": [566, 458, 310], "highest_filled_Kohn–Sham_level,_where_it's_over_the_valence_edge_and_lies_at_the_defect,_from_the_conduction_edge_eV": {"r²SCAN": -0.85, "HSE06": -1.97, "DD-PBE0": -2.96, "HISS": -2.92, "HSE06, relaxed": -2.04}, "formation_energy_eV": {"r²SCAN": -1.25, "HSE06": -1.31, "DD-PBE0": -2.15, "HISS": -2.14, "HSE06, relaxed": -1.37}, "of_which_the_images'_correction_in_r²SCAN_eV": 0.43, "to_add_for_a_free_energy_eV": {"against": "0.2 bar of O₂"}}], "between_the_charges'_forms_in_r²SCAN_Å": {"0 and −1": 3.3, "0 and −2": 3.4, "−1 and −2": 0.0}, "levels_from_the_conduction_edge_eV": {"(0/−2)": {"r²SCAN": -1.04, "HSE06": -1.16, "DD-PBE0": -1.57, "HISS": -1.53, "HSE06, relaxed": -1.18}, "(0/−1)": {"r²SCAN": -1.11, "HSE06": -0.95, "DD-PBE0": -1.34, "HISS": -1.26, "HSE06, relaxed": -1.0}, "(−1/−2)": {"r²SCAN": -0.96, "HSE06": -1.38, "DD-PBE0": -1.8, "HISS": -1.8, "HSE06, relaxed": -1.36}}, "those_levels_over_the_valence_edge_eV": {"(0/−2)": {"r²SCAN": 0.44, "HSE06": 1.44, "DD-PBE0": 2.01, "HISS": 1.97, "HSE06, relaxed": 1.48}, "(0/−1)": {"r²SCAN": 0.37, "HSE06": 1.66, "DD-PBE0": 2.23, "HISS": 2.24, "HSE06, relaxed": 1.66}, "(−1/−2)": {"r²SCAN": 0.52, "HSE06": 1.23, "DD-PBE0": 1.78, "HISS": 1.7, "HSE06, relaxed": 1.3}}, "correlation_energy_U,_the_second_electron's_level_less_the_first's_eV": {"r²SCAN": 0.15, "HSE06": -0.43, "DD-PBE0": -0.45, "HISS": -0.54, "HSE06, relaxed": -0.35}, "stablest_of_these_charges_at_the_conduction_edge,_before_any_hop": {"r²SCAN": "−2", "HSE06": "−2", "DD-PBE0": "−2", "HISS": "−2", "HSE06, relaxed": "−2"}, "those_methods_agree_on_it": true, "notes": ["At charge −1, the film doesn't go back once the defect is undone, but in r²SCAN stays 0.26 eV over where it began.", "At charge −2, the film doesn't go back once the defect is undone, but in r²SCAN stays 0.26 eV over where it began."], "note_on_the_runs": "A run of rough relaxations has up to four, with the time of all and the steps of the longest.", "run_times": ["rough r²SCAN relaxations of a search, in our DFT code, 40 runs (168 to 169 atoms): 80 to 3,192 s each on 4 vCPUs (AMD EPYC, Intel Xeon).", "relaxations with a learned potential, and not DFT, 2 runs (169 atoms): 6 to 9 s each on one shared H100.", "r²SCAN relaxation and single point, in our DFT code, 5 runs (168 to 169 atoms): 187 to 344 s each on 8 vCPUs (AMD EPYC, Intel Xeon).", "single points in HSE06, DD-PBE0, HISS, with the search for lower states, in our DFT code, 3 runs (169 atoms): 39 to 102 s each on one H100.", "HSE06 relaxation and single point, in our DFT code, 4 runs (169 atoms): 29 to 64 s each on one H100.", "r²SCAN force constants by finite differences, in our DFT code, 3 runs (168 to 169 atoms): 232 to 1,023 s each on 8 vCPUs (AMD EPYC, Intel Xeon).", "the molecule O₂ in each method, in our DFT code (2 atoms): 69 s on one H200.", "rough r²SCAN relaxations of a search, in our DFT code (168 atoms): 44 s on 8 vCPUs (AMD EPYC).", "r²SCAN relaxation and single point, in our DFT code (168 atoms): 13 s on one H200.", "single points in HSE06, DD-PBE0, HISS, with the search for lower states, in our DFT code (168 atoms): 37 s on one H200.", "HSE06 relaxation and single point, in our DFT code (168 atoms): 21 s on one H200.", "single points in r²SCAN, HSE06, DD-PBE0, HISS, with the search for lower states, in our DFT code (168 atoms): 123 s on one H200.", "single points in HSE06, with the search for lower states, in our DFT code (168 atoms): 37 s on one H200."]}